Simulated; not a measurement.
{"formula": "CaLaNi2As2", "space_group": "P-3m1", "property": "electric field gradients and quadrupole couplings", "method": {"name": "r²SCAN", "program": "our DFT code", "known_error": "In our tests on 74 crystals, 83 quadrupole couplings of various elements lay typically 10% from the measured ones, and within 25% four times in five, though small ones can be far off."}, "notes": ["The gradients are for atoms at rest. Vzz is the tensor's principal value of largest size. A coupling is the size of eQVzz/h, for the isotope's tabulated quadrupole moment Q (Stone, IAEA, INDC(NDS)-0833, 2021).", "The gradient at Ni is less sure than the known error says. In our repeats of gradients over 0.3 × 10²¹ V/m² that passed our other checks, our DFT code's and VASP's sizes differed by over a quarter at 17 of 48 sites of Ni and 12 of 44 of Ir, against 4% of all others."], "caution": "Some of these results are doubtful; see the notes after them.", "values": {"sites": {"Ca": {"Vzz_1e21_V_per_m2": -0.84, "asymmetry": 0.0, "isotope": "43Ca", "quadrupole_coupling_size_MHz": 0.831, "highest_NQR_line_MHz": 0.178}, "La": {"Vzz_1e21_V_per_m2": -4.79, "asymmetry": 0.0, "isotope": "139La", "quadrupole_coupling_size_MHz": 23.9, "highest_NQR_line_MHz": 5.12}, "Ni": {"Vzz_1e21_V_per_m2": 3.21, "asymmetry": 0.0, "isotope": "61Ni", "quadrupole_coupling_size_MHz": 12.6, "highest_NQR_line_MHz": 6.29}, "As": {"Vzz_1e21_V_per_m2": -3.84, "asymmetry": 0.0, "Vzz_axis": "along c", "isotope": "75As", "quadrupole_coupling_size_MHz": 28.9, "highest_NQR_line_MHz": 14.4}}}, "structure": {"cell": {"a": 4.075, "c": 8.296}, "sites": [["Ca", "1a", 0, 0, 0], ["La", "1b", 0, 0, 0.5], ["Ni", "2d", "1/3", "2/3", 0.2517], ["As", "2d", "1/3", "2/3", 0.7572]], "relaxed_in": "r²SCAN", "starting_structure": "a guess, made by putting other elements into a structure that a learned potential had relaxed, and scaling its cell"}, "ground_state": {"method": "r²SCAN", "program": "our DFT code", "energy_above_hull_meV_per_atom": 14, "magnetic_order": "none"}, "notes_on_the_results": {"notes": ["By Löwdin's projections, As's p orbital along the axis of Vzz holds 1.43 electrons, and the two across it 1.32 each on average. These counts move charge from anions to cations, so they compare only between sites with like neighbours, and to about 0.03 electron. In our tests an imbalance of under 0.2 electron followed the gradient poorly.", "At Ca, La and Ni, a coarser mesh of k-points may change the gradient by up to a quarter, or by 0.04 × 10²¹ V/m² where it is small."]}, "run_times": {"this_property": ["Our DFT code, r²SCAN single point with electric field gradients (6 atoms, 4,000 k-points): 14 s on 16 vCPUs (AMD EPYC).", "Our DFT code, r²SCAN single point with electric field gradients (6 atoms, 1,944 k-points): 35 s on 4 vCPUs (AMD EPYC).", "Our DFT code, r²SCAN single point (6 atoms, 882 k-points): 24 s on 4 vCPUs (AMD EPYC).", "Together these used 7.7 vCPU-minutes."]}}